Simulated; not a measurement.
{"formula": "Cs2AsOF5", "space_group": "I4mm", "property": "relaxed structure and formation energy", "method": {"name": "r²SCAN", "program": "dft", "known_error": "On oxides and halides in our tests, it missed measured formation enthalpies by 0.07 eV per atom and volumes by 1% on average. Its competing phases and elements may have used any of our builds. Put on one zero, their energies agreed within 0.13 meV per atom in nine of ten, but about one magnetic run in fifty ended in another state."}, "notes": ["A learned potential took the relaxation's first steps, and DFT finished it. No distortion of lower symmetry was looked for, except any that an order of spins or orbitals brings, so the crystal may be unstable against one.", "The hull is built from a list of measured and predicted phases of these elements, in the same method. Most of those were relaxed by a learned potential and then loosely by DFT, which in a few left the potential's cell as it was.", "A label such as F1 counts that element's sites, in the structure's order.", "The formation energy is relative to bcc Cs, black As (not its usual form), O₂ molecules and F₂ molecules.", "Our list of phases has no other structure of this formula, so none was compared.", "The gap of a halide in r²SCAN is typically 25 to 35% too narrow, by our tests."], "structure": {"cell": {"a": 6.247, "c": 9.434}, "sites": [["Cs", "4b", 0, 0.5, 0], ["As", "2a", 0, 0, 0.2358], ["O", "2a", 0, 0, 0.0601], ["F", "2a", 0, 0, 0.4285], ["F", "8c", 0.2031, 0.2031, 0.2582]], "relaxed_in": "r²SCAN", "before_relaxation": {"source": "a calculated one from the Alexandria database", "space_group": "I4mm", "cell": {"a": 6.364, "c": 9.561}, "sites": [["Cs", "4b", 0, 0.5, 0], ["As", "2a", 0, 0, 0.2359], ["O", "2a", 0, 0, 0.0595], ["F", "2a", 0, 0, 0.43], ["F", "8c", 0.2038, 0.2038, 0.2587]]}}, "values": {"formation_energy_eV_per_atom": -2.56, "energy_above_hull_meV_per_atom": 0, "cohesive_energy_eV_per_atom": 3.83, "band_gap_eV": 4.21, "gap_is_direct": false, "least_direct_gap_eV": 4.26, "density_g_per_cm3": 4.08, "volume_Å3_per_atom": 20.45, "magnetic_order": "none", "dimensions_of_bonding": 3, "is_polar": true, "nearest_neighbours_Å": {"As–O": 1.66, "As–F": 1.81, "Cs–O": 3.17}, "neighbours": {"Cs": "2 O at 3.17 Å and 10 F (6 at 3.20 and 4 at 3.31 Å) [distorted CsO₂F₁₀ cuboctahedron]", "As": "1 O at 1.66 Å and 5 F (4 at 1.81 and 1 at 1.82 Å) [AsOF₅ octahedron, angles 83 to 97°]", "O": "1 As at 1.66 Å and 4 Cs at 3.17 Å", "F1": "1 As at 1.82 Å and 4 Cs at 3.20 Å", "F2": "1 As at 1.81 Å and 4 Cs (2 at 3.20 and 2 at 3.31 Å)"}, "lowest_mixture_of_other_formulas": [{"formula": "CsAsOF4", "space_group": "P2_1/c", "share_of_atoms": 0.778, "formation_energy_eV_per_atom": -2.449, "structure_is_from": "the Materials Project"}, {"formula": "CsF", "space_group": "Fm-3m", "share_of_atoms": 0.222, "formation_energy_eV_per_atom": -2.856, "structure_is_from": "the Materials Project"}], "energy_above_that_mixture_meV_per_atom": -20}, "notes_on_the_results": {"notes": ["The relaxed crystal is itself among the listed phases, one from Alexandria.", "No moments survive from a start with parallel spins.", "The band gap is indirect, from the zone-boundary point k = (0, 0, 1) to Γ. The least direct gap lies at Γ. Here k is in the reciprocal axes of the conventional cell."]}, "run_times": {"relaxation_and_ground_state": ["The learned potential PET-MAD, first guess at the structure, which DFT may not use (9 atoms): 14 s on 4 vCPUs (AMD EPYC).", "r²SCAN single point, 2 runs (9 atoms): 10 s (200 k-points) and 12 s (75 k-points, spin-polarised) on 4 vCPUs (Intel Xeon).", "r²SCAN relaxation (9 atoms, 75 k-points, 6 steps): 8 s on 4 vCPUs (AMD EPYC).", "r²SCAN single point with band energies, 2 runs (9 atoms, 75 k-points): 5 s (bands at 13 k-points) and 13 s (bands at 59 k-points) on 4 vCPUs.", "Together these used 4.1 vCPU-minutes."]}}